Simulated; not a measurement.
{"formula": "K2Hf2O5", "space_group": "Pnna", "property": "band gap under pressure", "method": {"name": "r²SCAN, from cells of slightly less and more volume with the shape and atoms relaxed, at 0 K", "program": "dft", "known_error": "In our tests of r²SCAN on nine mostly stiff crystals without moments, the gap's dE/d ln V was on average 1.0 eV from the measured one and its dE/dP 7 meV per GPa, though a soft crystal's error per GPa can be many times that."}, "notes": ["The slopes leave out spin–orbit coupling, which can change them.", "The remaining notes are on the crystal's structure and ground state.", "The gap in r²SCAN is typically 20 to 30% too narrow, by our tests."], "caution": "Some of these results are doubtful; see the notes after them.", "values": {"gap_slope_with_pressure_meV_per_GPa": 8.8, "gap_slope_with_log_volume_eV": -0.8, "least_direct_gap_slope_with_log_volume_eV": -0.98, "hydrostatic_bulk_modulus_GPa": 90.9}, "structure": {"cell": {"a": 5.812, "b": 10.7, "c": 8.692}, "sites": [["K", "8e", 0.0678, 0.1668, 0.0751], ["Hf", "8e", 0.0324, 0.0763, 0.6598], ["O", "4c", 0.25, 0, 0.2456], ["O", "4c", 0.25, 0, 0.8245], ["O", "4d", 0.4932, 0.25, 0.25], ["O", "8e", 0.1276, 0.6066, 0.9493]], "relaxed_in": "r²SCAN", "starting_structure": "a calculated one from the Materials Project"}, "ground_state": {"method": "r²SCAN", "program": "dft", "energy_above_hull_meV_per_atom": 5, "band_gap_eV": 5.03, "band_gap_with_spin_orbit_eV": 5.01, "magnetic_order": "none"}, "notes_on_the_results": {"notes": ["With 2% less and more volume (steps of 0.02 in ln V), and the shape and atoms relaxed, the pressure changes by +1.91 and −1.73 GPa, which is a bulk modulus of 90.9 GPa. Each 1% of volume changes a by 0.25%, b by 0.15% and c by 0.60%.", "The r²SCAN gap changes by +13 meV when squeezed and by −19 meV when stretched, so dE/d ln V is −0.80 eV and dE/dP is 8.8 meV per GPa.", "The least direct gap changes by +16 meV when squeezed and by −23 meV when stretched, so its dE/d ln V is −0.98 eV and its dE/dP is 10.8 meV per GPa.", "A slope of under 1 eV in the volume is within the method's error, so even its sign is unsure."]}, "run_times": {"this_property": ["r²SCAN relaxation in a fixed cell, 6 runs (36 atoms, 80 k-points): from 19 s (3 steps) to 97 s (5 steps) on 16 vCPUs, summing to 6.0 min.", "r²SCAN single point with band energies, 3 runs (36 atoms, 24 k-points, bands at 54 k-points): 34 to 45 s each on 16 vCPUs (Intel Xeon), summing to 1.9 min.", "Together these used 2.1 vCPU-hours."]}}